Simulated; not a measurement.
{"formula": "LiI", "space_group": "Fm-3m", "property": "the elastic constants, and the bulk, shear and Young's moduli", "method": {"name": "small strains, starting from the crystal as relaxed in MS2", "program": "VASP 6.6.1", "run_in": "MS2", "as_run": ["VASP strained the relaxed crystal, in MS2."], "in_general": "The cell is strained slightly along each independent direction, its atoms are relaxed, and the elastic constants are read from the stresses, in the ground state's own method and magnetic order. The moduli are Hill's means for a dense polycrystal at 0 K. They say how a perfect crystal gives at first, and nothing of when it yields or breaks. Our DFT code, VASP or ABINIT gives the forces and stresses, and our own scripts fit the constants to them. Outside our DFT code they also relax the atoms, and they correct VASP's stress for its cutoff."}, "notes": ["VASP strained the relaxed crystal, in MS2."], "structure": {"cell": {"a": 5.956}, "sites": [["Li", "4a", 0, 0, 0], ["I", "4b", 0.5, 0.5, 0.5]], "relaxed_in": "MS2", "starting_structure": "a measured one from the Crystallography Open Database"}, "values": {"bulk_modulus_in_GPa": 22, "shear_modulus_in_GPa": 15, "Young's_modulus_in_GPa": 36}, "notes_on_the_results": {"notes": ["Elastic constants in GPa (atoms relaxed under strains of about 1%): C₁₁ = 37.8, C₁₂ = 13.7, C₄₄ = 16.9.", "A polycrystal, by Hill's mean: bulk modulus 21.8 GPa, shear modulus 14.7 GPa, Young's modulus 36.1 GPa, Poisson's ratio 0.22."]}, "run_times": {"this_calculation": ["The learned potential PET-OMat, finite-difference Hessian to precondition DFT's relaxation, 2 runs (2 atoms): 2 s each on 4 vCPUs (AMD EPYC).", "VASP, MS2 relaxation in a fixed cell for the elastic constants, 2 runs (2 atoms, 7×7×7 k-mesh, 1 step): 55 to 57 s each on 4 vCPUs (AMD EPYC).", "Together these used 7.7 vCPU-minutes."]}}